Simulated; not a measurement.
{"formula": "SrCu6Zn6", "space_group": "Immm", "property": "Bader charges", "method": {"name": "r²SCAN, with Bader's analysis of the density", "program": "our DFT code", "known_error": "In our tests on over 100 crystals, our DFT code's and VASP's mean charges of an element differed by 0.01 e in the median, and by about 0.3 e at most, in perchlorates, where our DFT code's match a calculation with all the electrons."}, "notes": ["Sites are numbered by element in the order of the structure's list, and are given only where an element's atoms differ by 0.05 e or more.", "A Bader charge is not an oxidation state: in a salt it's usually smaller, and in an alloy it also counts how the atoms share the space.", "Our own script averages the atoms' charges, and gives any maximum of the density on a bond between two like atoms of a non-metal or metalloid to those atoms.", "Electrons between the atoms, as in an electride, count as an atom's unless the density has a maximum there."], "structure": {"cell": {"a": 4.882, "b": 8.704, "c": 8.865}, "sites": [["Sr", "2a", 0, 0, 0], ["Cu", "4h", 0, 0.263, 0.5], ["Cu", "8k", 0.25, 0.25, 0.25], ["Zn", "4g", 0, 0.3509, 0], ["Zn", "4i", 0, 0, 0.3541], ["Zn", "4j", 0.5, 0, 0.2204]], "relaxed_in": "r²SCAN", "starting_structure": "a calculated one from the Alexandria database"}, "values": {"mean_charges_e": {"Sr": 1.33, "Cu": -0.26, "Zn": 0.04}, "charges_of_unlike_sites_e": {"Zn1": 0.07, "Zn2": 0.07, "Zn3": -0.02}, "mean_basin_volumes_Å3": {"Sr": 16.8, "Cu": 14.0, "Zn": 14.6}}, "ground_state": {"method": "r²SCAN", "program": "our DFT code", "energy_above_hull_meV_per_atom": 47, "magnetic_order": "none"}, "run_times": {"this_property": ["Our DFT code, r²SCAN single point with Bader charges (13 atoms, 500 k-points): 21 s on 16 vCPUs (AMD EPYC)."]}}